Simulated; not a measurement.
{"formula": "Zr5VRu4", "space_group": "P4/mmm", "property": "magnetic ground state among collinear orders", "method": {"name": "r²SCAN", "program": "dft", "known_error": "On metals of V to Ni other than oxides and halides in our tests, it told rightly whether a magnet has a net moment or is an antiferromagnet in 82 of 96, made strong magnets' net moments 14% too large on average, and gave moments to 13 of 22 that have no magnetic order. Its competing phases and elements may have used any of our builds. Put on one zero, their energies agreed within 0.13 meV per atom in nine of ten, but about one magnetic run in fifty ended in another state."}, "notes": ["The moments are spins alone, and a site's is that within a sphere whose radius is about 0.4 of its atom's shortest bond.", "Plain r²SCAN's moments in the antiferromagnetic metals that we tested were about right where the measured ones are large, but 1 to 2 μB too high where those are about 2 μB or less. Plain r²SCAN also gives moments, small or large, to many metals that have no magnetic order."], "caution": "Some of these results are doubtful; see the notes after them.", "structure": {"cell": {"a": 3.278, "c": 16.468}, "sites": [["Zr", "1a", 0, 0, 0], ["Zr", "2g", 0, 0, 0.1971], ["Zr", "2g", 0, 0, 0.3938], ["V", "1d", 0.5, 0.5, 0.5], ["Ru", "2h", 0.5, 0.5, 0.0989], ["Ru", "2h", 0.5, 0.5, 0.2964]], "relaxed_in": "r²SCAN", "starting_structure": "a calculated one from the Alexandria database"}, "values": {"magnetic_order": "antiferromagnetic", "kind_of_order_is_decided_in_this_method": true, "net_moment_μB_per_formula_unit": 0.0, "site_moments_μB": {"V": [2.42, -2.42]}, "list_of_orders": [{"order": "spins opposed in all of the V–V pairs at 3.28 Å, none at 4.63 Å and half at 16.42 Å", "energy_meV_per_magnetic_atom": -179}, {"order": "the ground state's order (spins opposed in all of the V–V pairs at 3.28 Å, none at 4.63 Å and none at 16.42 Å)", "energy_meV_per_magnetic_atom": -177}, {"order": "spins opposed in all of the V–V pairs at 3.28 Å, none at 4.63 Å and all at 16.42 Å", "energy_meV_per_magnetic_atom": -173}, {"order": "spins opposed in half of the V–V pairs at 3.28 Å, half at 4.63 Å and none at 16.42 Å", "energy_meV_per_magnetic_atom": -94}, {"order": "parallel spins", "energy_meV_per_magnetic_atom": 0}]}, "ground_state": {"method": "r²SCAN", "program": "dft", "energy_above_hull_meV_per_atom": 0}, "notes_on_the_results": {"notes": ["By their coarse meshes of k-points, the list's energies can be several meV off.", "Spins are opposed in all of the V–V pairs at 3.28 Å and in none at 4.64 Å. The spins form alternating (110) layers, 2.3 Å apart.", "This is the lowest state found from nine collinear starts. The list's distances and energies, per V, are from rougher runs with fewer k-points, on the structure relaxed from parallel spins. With the two compared states relaxed and with the full k-points, this state lies 199 meV per V below parallel spins. The order that is lowest in the list ends 2.0 meV per V above this one. The list leaves out further states, from −64 up."]}}